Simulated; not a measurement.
{"formula": "CsSCN", "space_group": "Pnma", "property": "the elastic constants, and the bulk, shear and Young's moduli", "method": {"name": "small strains, starting from the crystal as relaxed in optB86b-vdW", "program": "VASP 6.6.1", "run_in": "optB86b-vdW", "as_run": ["VASP strained the relaxed crystal, in optB86b-vdW."], "in_general": "The cell is strained slightly along each independent direction, its atoms are relaxed, and the elastic constants are read from the stresses, in the ground state's own method and magnetic order. The moduli are Hill's means for a dense polycrystal at 0 K. They say how a perfect crystal gives at first, and nothing of when it yields or breaks. Our DFT code, VASP or ABINIT gives the forces and stresses, and our own scripts fit the constants to them. Outside our DFT code they also relax the atoms, and they correct VASP's stress for its cutoff."}, "notes": ["VASP strained the relaxed crystal, in optB86b-vdW."], "caution": "Some of these results are doubtful; see the notes after them.", "structure": {"cell": {"a": 7.924, "b": 6.201, "c": 8.331}, "sites": [["Cs", "4c", 0.1763, 0.25, 0.1083], ["C", "4c", 0.169, 0.25, 0.5599], ["N", "4c", 0.2847, 0.25, 0.469], ["S", "4c", 0.0139, 0.25, 0.6903]], "relaxed_in": "optB86b-vdW", "starting_structure": "a calculated one from the Materials Project"}, "values": {"bulk_modulus_in_GPa": 15, "shear_modulus_in_GPa": 6, "Young's_modulus_in_GPa": 15}, "notes_on_the_results": {"notes": ["Elastic constants in GPa (atoms relaxed under strains of about 1%, x along a and y in the plane of a and b): C₁₁ = 20.4, C₁₂ = 7.7, C₁₃ = 17.0, C₂₂ = 27.5, C₂₃ = 6.3, C₃₃ = 31.4, C₄₄ = 2.8, C₅₅ = 9.3, C₆₆ = 3.8.", "A polycrystal, by Hill's mean: bulk modulus 15.4 GPa, shear modulus 5.5 GPa, Young's modulus 14.8 GPa, Poisson's ratio 0.34. The crystal is so anisotropic that the mean is only a rough guide, since Reuss's and Voigt's bounds put the shear modulus between 4.7 and 6.4 GPa."]}, "run_times": {"this_calculation": ["The learned potential PET-OMat, finite-difference Hessian to precondition DFT's relaxation, 7 runs (16 atoms): 10 s each on 4 vCPUs (Intel Xeon), summing to 70 s.", "VASP, optB86b-vdW relaxation in a fixed cell for the elastic constants, 7 runs (16 atoms, 48 k-points): from 86 s (2 steps) to 4.8 min (5 steps) on 32 vCPUs, summing to 25 min.", "Together these used 14 vCPU-hours."]}}